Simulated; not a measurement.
{"series": "Ni(CH2CCH2)*, on the clean faces of conductors", "what_changes": "the face", "about": "These values are gathered from the members' own records, and the series may have further members that aren't given here. A pair of members is compared in the methods that have both. The methods disagree on it if two put it in opposite orders, each by more than any stated margin, and it's otherwise too close to tell if one is within that margin. Signs are counted likewise. A percentage is null where the mean size is within the margin. Agreement between methods doesn't show that they're right.", "quantities": [{"quantity": "the energy of Ni(solid) + 3 CH4(g) → Ni(CH2CCH2)* + 4 H2(g), in eV", "methods_and_checks": ["Plane-wave PAW DFT. rev-vdW-DF2 made the structures and vibrations, from starts that learned potentials proposed, and r²SCAN+rVV10, optB88-vdW and RPBE are single points on those structures. optB88-vdW is close kin to rev-vdW-DF2, so their agreement shows little, and RPBE has no dispersion, so it binds large fragments too weakly. A star marks what is adsorbed. Each fragment is alone in its cell on a clean face, where a film that grows is crowded and rough. Energies are electronic, with no zero-point energy unless they say so. Against 9 binding energies of H, O and small molecules on Ru, Rh and Ir, derived from measurements, the mean absolute error was 0.33 eV (29% of the mean size) in rev-vdW-DF2, 0.49 (43%) in r²SCAN+rVV10, 0.33 (29%) in optB88-vdW and 0.29 (25%) in RPBE. In rev-vdW-DF2, all of them were too strong. RPBE's error is mostly that of NH₃ and two alkanes, which it binds too weakly or not at all. In rev-vdW-DF2, 7 differences between them of over 0.2 eV (0.61 on average) were 25% off, and 100% had the right sign. So rev-vdW-DF2 missed our pass mark (0.2 eV and 25%, with differences under 50% off and 85% right in sign). Trends between faces are barely tested. No measured case had a halogen, a precursor or a large ligand, or was on Mo or a compound. In all 26 whole reactions that were checked against tabulated enthalpies (of metal halides, carbonyls and RuO₄), all four methods put the way from the gaseous precursor to the film too far uphill, by a mean 1.6 to 1.9 eV a molecule (47% to 57% of the mean size). Their spread doesn't show this error, and how it's shared among the steps is unknown."], "members": [{"member": "NiSi₂(111)", "rev-vdW-DF2": 2.72, "r²SCAN+rVV10": 3.02, "optB88-vdW": 2.73, "RPBE": 3.56}, {"member": "δ-Ni₂Si(100)", "rev-vdW-DF2": 2.9, "r²SCAN+rVV10": 3.15, "optB88-vdW": 3.02, "RPBE": 3.87}], "agreement": {"margin": 0.05, "all methods but RPBE": {"on_each_member's_sign": {"agree": 2, "disagree": 0}, "on_each_pair's_order": {"agree": 1, "disagree": 0}}, "all methods": {"on_each_member's_sign": {"agree": 2, "disagree": 0}, "on_each_pair's_order": {"agree": 1, "disagree": 0}}, "r²SCAN+rVV10 against rev-vdW-DF2": {"on_each_member's_sign": {"agree": 2, "disagree": 0}, "on_each_pair's_order": {"agree": 1, "disagree": 0}, "mean_difference": 0.275, "mean_absolute_difference_as_percent_of_the_mean_size": 9.8, "mean_absolute_difference_in_changes_between_members_as_percent_of_their_mean_size": 27.8}, "optB88-vdW against rev-vdW-DF2": {"on_each_member's_sign": {"agree": 2, "disagree": 0}, "on_each_pair's_order": {"agree": 1, "disagree": 0}, "mean_difference": 0.065, "mean_absolute_difference_as_percent_of_the_mean_size": 2.3, "mean_absolute_difference_in_changes_between_members_as_percent_of_their_mean_size": 61.1}, "RPBE against rev-vdW-DF2": {"on_each_member's_sign": {"agree": 2, "disagree": 0}, "on_each_pair's_order": {"agree": 1, "disagree": 0}, "mean_difference": 0.905, "mean_absolute_difference_as_percent_of_the_mean_size": 32.2, "mean_absolute_difference_in_changes_between_members_as_percent_of_their_mean_size": 72.2}}}]}